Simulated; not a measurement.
{"formula": "BaYAlS4", "space_group": "P2_1/m", "property": "electric field gradients and quadrupole couplings", "method": {"name": "r²SCAN+rVV10", "program": "dft", "known_error": "In our tests on 74 crystals, 83 quadrupole couplings of various elements lay typically 10% from the measured ones, and within 25% four times in five, though small ones can be far off."}, "notes": ["The gradients are for atoms at rest. Vzz is the tensor's principal value of largest size. A coupling is the size of eQVzz/h, for the isotope's tabulated quadrupole moment Q (Stone, IAEA, INDC(NDS)-0833, 2021). A site's number counts its element's sites in the structure's order.", "The remaining notes are on the crystal's structure and ground state.", "The gap in r²SCAN+rVV10 is typically 20 to 30% too narrow, by our tests."], "caution": "Some of these results are doubtful; see the notes after them.", "values": {"sites": {"Ba": {"Vzz_1e21_V_per_m2": -7.94, "asymmetry": 0.16, "isotope": "137Ba", "quadrupole_coupling_size_MHz": 45.3, "highest_NQR_line_MHz": 22.8}, "Y": {"Vzz_1e21_V_per_m2": 6.91, "asymmetry": 0.91}, "Al": {"Vzz_1e21_V_per_m2": 0.83, "asymmetry": 0.52, "Vzz_axis": "along b", "isotope": "27Al", "quadrupole_coupling_size_MHz": 2.93, "highest_NQR_line_MHz": 0.839}, "S1": {"Vzz_1e21_V_per_m2": 3.26, "asymmetry": 0.63, "isotope": "33S", "quadrupole_coupling_size_MHz": 5.47, "highest_NQR_line_MHz": 2.91}, "S2": {"Vzz_1e21_V_per_m2": 2.96, "asymmetry": 0.12, "isotope": "33S", "quadrupole_coupling_size_MHz": 4.97, "highest_NQR_line_MHz": 2.49}, "S3": {"Vzz_1e21_V_per_m2": 1.94, "asymmetry": 0.72, "isotope": "33S", "quadrupole_coupling_size_MHz": 3.25, "highest_NQR_line_MHz": 1.76}}}, "structure": {"cell": {"a": 6.477, "b": 6.628, "c": 8.39, "beta": 107.9}, "sites": [["Ba", "2e", 0.2446, 0.25, 0.4375], ["Y", "2e", 0.2776, 0.25, 0.9478], ["Al", "2e", 0.7309, 0.25, 0.824], ["S", "2e", 0.9249, 0.25, 0.6473], ["S", "2e", 0.9456, 0.25, 0.0841], ["S", "4f", 0.4935, 0.505, 0.7812]], "relaxed_in": "r²SCAN+rVV10", "starting_structure": "a calculated one from the Alexandria database"}, "ground_state": {"method": "r²SCAN+rVV10", "program": "dft", "energy_above_hull_meV_per_atom": 51, "magnetic_order": "none"}, "notes_on_the_results": {"notes": ["By Löwdin's projections, Al's p orbital along the axis of Vzz holds 0.57 electrons, and the two across it 0.60 each on average. These counts move charge from anions to cations, so they compare only between sites with like neighbours, and to about 0.03 electron. In our tests an imbalance of under 0.2 electron followed the gradient poorly.", "Where the asymmetry is near 1, Vzz's sign and axis say little."]}, "run_times": {"this_property": ["r²SCAN+rVV10 single point with electric field gradients (14 atoms, 120 k-points): 13 s on 16 vCPUs (AMD EPYC).", "r²SCAN+rVV10 single point (14 atoms, 120 k-points): 12 s on 16 vCPUs (AMD EPYC).", "Together these used 6.7 vCPU-minutes."]}}